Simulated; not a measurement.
{"formula": "Sc2MnFeGe2", "space_group": "Ibam", "property": "plasma frequency and Fermi velocity", "method": {"name": "r²SCAN", "program": "The DFT code and BoltzTraP2 26.3.1", "known_error": "In our tests on 28 metals, its plasma frequencies missed the measured ones by 13% in the median and were mostly too high, most of all in the magnets Fe and FeSn, at 1.7 and 2.6 times the measured."}, "notes": ["BoltzTraP2 interpolated the bands from 643 irreducible k-points. The sums over the Fermi surface are at 300 K, without spin–orbit coupling. The plasma frequency is Drude's, unscreened. All electrons are taken to have one mean free path λ, which isn't calculated. Correlations that make electrons heavier are left out.", "These are the figures of the magnetic order that is given, and can change much with that order.", "The remaining notes are on the crystal's structure and ground state.", "r²SCAN puts the magnetic metals Cr, Fe and Co too low in energy beside many of their compounds, so one that has been made can seem unstable, most of all where that element is among its competing phases.", "r²SCAN can give a metal moments that are too large, or that the real one lacks, and can choose the wrong order."], "values": {"plasma_frequency_eV": 1.65, "rms_fermi_velocity_1e5_m_per_s": 2.27, "resistivity_times_mean_free_path_1e-16_ohm_m2": 46.2, "lowest_plasma_frequency_eV": 1.07, "highest_plasma_frequency_eV": 1.94, "resistivity_times_mean_free_path_along_best_axis_1e-16_ohm_m2": 34.9, "resistivity_times_mean_free_path_along_worst_axis_1e-16_ohm_m2": 87.7}, "structure": {"cell": {"a": 5.42, "b": 13.832, "c": 5.453}, "sites": [["Sc", "8j", 0.2463, 0.3317, 0], ["Mn", "4a", 0, 0, 0.25], ["Fe", "4b", 0.5, 0, 0.25], ["Ge", "8j", 0.2486, 0.6264, 0]], "relaxed_in": "r²SCAN", "starting_structure": "a calculated one from the Alexandria database"}, "ground_state": {"method": "r²SCAN", "program": "dft", "energy_above_hull_meV_per_atom": 13, "magnetic_order": "antiferromagnetic"}, "notes_on_the_results": {"notes": ["The plasma frequency is 1.94 eV along a, 1.80 along c and 1.07 along b, with a root mean square of 1.65. On their own k-mesh, these sums have 0.34 states per eV and atom at the Fermi level.", "The resistivity times λ is 34.9 × 10⁻¹⁶ Ω m² along a, 40.2 along c and 87.7 along b, with a harmonic mean of 46.2."]}, "run_times": {"this_property": ["r²SCAN single point with band energies, 8 runs (24 atoms, 240 k-points, spin-polarised): from 60 s (bands at 48 k-points) to 2.5 min (bands at 320 k-points) on 16 vCPUs (AMD EPYC), summing to 16 min.", "BoltzTraP2, band interpolation and Boltzmann transport, 4 runs (24 atoms, 18 bands): from 3 s (48 irreducible k-points) to 7 s (643 irreducible k-points) on 4 vCPUs (AMD EPYC), summing to 16 s.", "Together these used 4.2 vCPU-hours."]}}